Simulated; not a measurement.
{"material": "amorphous Sn₄₅Zn₂₃Ge₂₁Si₁₁ oxide", "family": "amorphous oxide semiconductors", "design": {"base": "Sn", "second": "Zn", "second_percent": 23, "third": "Si", "third_percent": 11, "fourth": "Ge", "fourth_percent": 21}, "nominal_atomic_percent": {"Ge": 7.58, "O": 63.9, "Si": 3.97, "Sn": 16.25, "Zn": 8.3}, "method": "One cell of this glass, which learned potentials quenched from the melt and DFT then relaxed. One cell's values scatter about the glass's. Springs kept the hot anions from pairing. So fast a quench leaves more disorder than a real glass has, and the composition may really crystallise or unmix. VASP then calculated the cells in r²SCAN+rVV10 at one k-point, without spin. A learned potential proposes how the ions follow a strain or a field, and directions in which it slides are pinned. That can leave one cell's modulus a fifth too high. The moduli are Voigt's averages, an upper bound. Neighbours are counted within 1.32 times the cation's usual distance to its three nearest anions, and their means are over the cations. The mean bond length averages each kind of bond's median. The formation energy is from the elements' crystals and molecules, with no correction. The electrons' responses are plain r²SCAN's. The spectrum is of independent electrons on a finer mesh, with the empty bands raised by HSE06's shift. Tauc's line is fitted where α is 30,000 to 200,000 per cm, and no gap is given where it ends well below the cells' lowest transitions. The index is at 633 nm, from ε∞ in a finite field, with that spectrum's dispersion.", "check_against_measurements": {"summary": "Against measurements on dense films and bulk glasses of oxides and oxynitrides, this method's mean error, and its root-mean-square error in a change, were: density 1% low and 5% (45 cases); Young's modulus 18% low and 21% (29 cases); index 1% high and 3% (34 cases); dielectric constant κ 3% low and 37% (76 cases); Tauc gap 13% low and 23% (31 cases, and 1 with no value). Over amorphous materials of all sorts, they were 1% high and 2% for 50 bond lengths, and 1% high and 13% for 53 coordination numbers. No formation energy or thermal conductivity was compared.", "properties": {"density": {"bar": "met", "least_change_taken_as_resolved": "12%"}, "Young's modulus": {"bar": "missed, with an error in a change of 21% (23% among films), against a bar of 11% and 64% for predicting no change", "least_change_taken_as_resolved": "26%"}, "refractive index": {"bar": "missed, with an error in a change of 4.1% among films, against a bar of 3.5% and 19% for predicting no change", "least_change_taken_as_resolved": "7%"}, "dielectric constant κ": {"bar": "missed, with an error in a change of 37% (45% among films), against a bar of 15% and 90% for predicting no change", "least_change_taken_as_resolved": "57%"}, "mean bond length": {"bar": "missed, with an error in a change of 2.7% among films, against a bar of 2% and 22% for predicting no change", "least_change_taken_as_resolved": "4%"}, "mean coordination number": {"bar": "missed, with an error in a change of 13% (15% among films), against a bar of 10% and 69% for predicting no change", "least_change_taken_as_resolved": "17%"}}}, "atoms_in_the_cell": {"Ge": 8, "O": 64, "Si": 4, "Sn": 16, "Zn": 8}, "density_g_per_cm3": 5.276, "youngs_modulus_gpa": 96.734, "mean_coordination": 4.889, "mean_bond_length_angstrom": 1.954, "formation_energy_ev_per_atom": -1.82, "static_dielectric_constant": 12.043, "refractive_index": 1.899, "bulk_modulus_gpa": 82.403, "shear_modulus_gpa": 37.081, "electronic_dielectric_constant": 3.479, "hse06_gap_between_levels_at_gamma_ev": 2.843, "failures": [], "structure_from_the_learned_potential": {"cubic_cell_side_angstrom": 10.961, "positions_angstrom": {"Ge": [[6.729, 10.744, 6.852], [2.008, 1.139, 0.759], [5.337, 2.164, 5.394], [9.043, 4.113, 5.265], [6.92, 9.922, 0.304], [2.303, 1.663, 5.927], [6.803, 1.4, 9.438], [4.984, 3.945, 9.449]], "O": [[9.501, 4.508, 8.645], [9.021, 2.046, 1.942], [9.172, 7.917, 7.614], [3.768, 9.665, 6.506], [6.386, 9.066, 7.263], [1.297, 8.9, 4.992], [4.024, 7.594, 3.731], [2.283, 5.576, 5.606], [10.854, 9.494, 9.669], [5.714, 8.904, 1.224], [6.724, 6.696, 7.413], [9.186, 2.559, 6.154], [5.189, 5.439, 4.964], [5.292, 2.189, 8.957], [6.469, 3.079, 6.334], [10.63, 1.699, 8.78], [7.859, 2.35, 10.392], [8.98, 6.882, 2.405], [7.503, 5.72, 0.337], [6.757, 0.082, 2.064], [8.662, 10.163, 0.507], [6.649, 4.477, 8.883], [1.287, 4.199, 8.343], [10.752, 10.481, 6.849], [7.634, 0.609, 8.112], [9.469, 7.879, 4.926], [0.633, 6.38, 3.163], [1.106, 2.679, 0.387], [2.101, 0.415, 10.109], [5.25, 4.37, 0.23], [10.335, 7.054, 10.531], [5.362, 0.675, 6.361], [2.018, 9.203, 8.413], [0.76, 7.056, 7.752], [6.026, 0.157, 10.38], [3.683, 2.694, 5.693], [1.317, 5.429, 0.924], [9.885, 4.159, 3.722], [5.807, 2.174, 3.763], [2.189, 8.23, 0.465], [2.424, 6.171, 9.556], [5.628, 6.118, 2.286], [4.851, 10.382, 3.95], [4.365, 4.755, 7.892], [4.449, 9.168, 9.208], [8.243, 9.274, 3.098], [3.885, 7.329, 7.602], [2.255, 0.444, 4.668], [7.293, 8.655, 9.958], [3.634, 1.156, 1.232], [0.929, 2.745, 5.864], [5.195, 6.866, 10.591], [10.011, 0.339, 3.946], [7.878, 5.33, 5.66], [2.316, 1.012, 7.574], [3.341, 3.291, 9.886], [9.815, 4.283, 0.709], [7.896, 10.232, 5.637], [2.454, 9.533, 2.775], [6.492, 7.69, 4.378], [10.685, 8.911, 2.617], [1.366, 3.374, 3.124], [0.696, 0.728, 1.9], [10.469, 4.891, 6.15]], "Si": [[3.499, 8.901, 7.864], [5.917, 5.786, 0.691], [5.285, 6.567, 3.857], [9.437, 8.13, 3.309]], "Sn": [[8.815, 0.166, 2.278], [1.129, 7.83, 9.767], [7.825, 8.005, 6.124], [10.703, 3.172, 7.515], [10.447, 6.081, 1.366], [3.268, 9.322, 4.639], [0.708, 0.016, 8.566], [0.805, 10.396, 3.561], [1.751, 4.363, 10.331], [6.242, 9.331, 3.14], [0.914, 4.775, 4.459], [2.494, 5.771, 7.541], [8.29, 4.253, 10.208], [10.761, 2.882, 2.029], [5.87, 7.758, 8.861], [6.102, 4.939, 6.704]], "Zn": [[9.495, 0.549, 5.836], [9.964, 6.154, 7.735], [9.182, 8.612, 9.693], [3.457, 1.457, 9.104], [1.795, 7.74, 2.365], [4.024, 8.458, 0.246], [4.882, 1.108, 2.578], [0.113, 8.561, 6.499]]}}, "structure_relaxed_by_dft": {"cubic_cell_side_angstrom": 10.922, "positions_angstrom": {"Ge": [[6.679, 10.698, 6.814], [2.008, 1.129, 0.754], [5.332, 2.166, 5.367], [8.994, 4.112, 5.231], [6.889, 9.873, 0.302], [2.303, 1.671, 5.896], [6.796, 1.391, 9.388], [4.961, 3.924, 9.428]], "O": [[9.462, 4.492, 8.605], [8.982, 2.032, 1.912], [9.147, 7.907, 7.585], [3.761, 9.631, 6.477], [6.349, 9.025, 7.245], [1.293, 8.867, 4.975], [3.989, 7.557, 3.724], [2.292, 5.563, 5.582], [10.804, 9.468, 9.638], [5.682, 8.867, 1.244], [6.721, 6.661, 7.415], [9.143, 2.557, 6.126], [5.159, 5.406, 4.965], [5.278, 2.177, 8.915], [6.469, 3.064, 6.324], [10.582, 1.693, 8.754], [7.863, 2.331, 10.346], [8.937, 6.831, 2.413], [7.484, 5.72, 0.332], [6.749, 0.088, 2.044], [8.644, 10.108, 0.481], [6.632, 4.452, 8.854], [1.275, 4.187, 8.313], [10.709, 10.461, 6.805], [7.624, 0.594, 8.056], [9.44, 7.852, 4.921], [0.625, 6.36, 3.176], [1.097, 2.668, 0.387], [2.094, 0.4, 10.07], [5.245, 4.338, 0.248], [10.289, 7.013, 10.487], [5.306, 0.691, 6.363], [1.997, 9.179, 8.373], [0.766, 7.031, 7.723], [6.005, 0.152, 10.331], [3.676, 2.712, 5.628], [1.325, 5.414, 0.943], [9.847, 4.127, 3.689], [5.876, 2.154, 3.754], [2.166, 8.206, 0.471], [2.425, 6.152, 9.534], [5.609, 6.093, 2.291], [4.84, 10.371, 3.953], [4.343, 4.737, 7.869], [4.424, 9.157, 9.195], [8.215, 9.228, 3.077], [3.889, 7.312, 7.598], [2.245, 0.45, 4.64], [7.246, 8.599, 9.929], [3.638, 1.154, 1.227], [0.93, 2.762, 5.838], [5.154, 6.835, 10.564], [9.973, 0.334, 3.931], [7.835, 5.338, 5.617], [2.31, 1.017, 7.542], [3.323, 3.27, 9.868], [9.786, 4.265, 0.697], [7.831, 10.186, 5.58], [2.458, 9.503, 2.748], [6.457, 7.664, 4.381], [10.642, 8.876, 2.594], [1.376, 3.362, 3.111], [0.69, 0.718, 1.895], [10.421, 4.891, 6.114]], "Si": [[3.484, 8.889, 7.844], [5.897, 5.767, 0.699], [5.258, 6.535, 3.855], [9.405, 8.087, 3.302]], "Sn": [[8.812, 0.148, 2.243], [1.118, 7.806, 9.732], [7.785, 7.964, 6.106], [10.654, 3.163, 7.486], [10.407, 6.058, 1.366], [3.258, 9.301, 4.615], [0.7, 0.016, 8.528], [0.804, 10.35, 3.545], [1.74, 4.35, 10.301], [6.227, 9.32, 3.151], [0.915, 4.748, 4.455], [2.488, 5.751, 7.518], [8.261, 4.242, 10.175], [10.721, 2.864, 2.028], [5.818, 7.715, 8.835], [6.083, 4.917, 6.7]], "Zn": [[9.429, 0.561, 5.81], [9.93, 6.14, 7.716], [9.135, 8.584, 9.67], [3.461, 1.432, 9.071], [1.825, 7.681, 2.366], [3.997, 8.465, 0.262], [4.923, 1.15, 2.528], [0.081, 8.529, 6.465]]}}, "run_times": ["melt and quench on the learned potential PET-MAD-S 1.6, 6 runs (97 to 100 atoms): 2,184 to 4,603 s each on 16 vCPUs (AMD EPYC, Intel Xeon).", "r²SCAN+rVV10 relaxation in VASP, 6 runs (97 to 100 atoms): 645 to 2,430 s each on 16 vCPUs (AMD EPYC, Intel Xeon).", "r²SCAN response to a field in VASP, 4 runs (97 to 100 atoms): 1,670 to 2,857 s each on 16 vCPUs (AMD EPYC, Intel Xeon).", "r²SCAN+rVV10 force constants in VASP, 4 runs (97 to 100 atoms): 1,416 to 2,252 s each on 16 vCPUs (AMD EPYC, Intel Xeon).", "r²SCAN+rVV10 elastic constants in VASP, 6 runs (97 to 100 atoms): 1,939 to 2,373 s each on 16 vCPUs (AMD EPYC, Intel Xeon).", "HSE06 levels in VASP, 4 runs (97 to 100 atoms): 208 to 453 s each on 16 vCPUs (AMD EPYC, Intel Xeon).", "r²SCAN optical spectrum in VASP, 4 runs (97 to 100 atoms): 1,069 to 1,928 s each on 16 vCPUs (AMD EPYC, Intel Xeon)."]}